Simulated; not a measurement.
{"formula": "TlSi3BO8", "space_group": "P-1", "property": "refractive index and optical absorption", "method": {"name": "r²SCAN by independent particles, moved to HSE06's gap, without excitons, local fields, phonons or spin–orbit coupling", "program": "dft", "known_error": "In our tests on 54 crystals with direct gaps over 1.2 eV, it missed the refractive index measured below the gap by 3% on average, while Abbe numbers were about a quarter too high, and absorption near the edge was often only half the measured."}, "notes": ["If p, d or f levels of Tl form a band edge, spin–orbit coupling mixes them, which can brighten a weak or forbidden transition, though not one that parity forbids, and can shrink the spread between polarisations.", "The onsets share the error of HSE06's gap. In our tests on 56 compounds of Tl, Pb or Bi, HSE06 without spin–orbit coupling missed the measured gap by 0.5 eV on average, and was usually too wide.", "Coordinates of k are in the reciprocal axes of the conventional cell.", "The remaining notes are on the crystal's structure and ground state.", "The gap in r²SCAN is typically 20 to 30% too narrow, by our tests.", "With spin–orbit coupling a gap in r²SCAN is usually too narrow, so it needn't be nearer the real one than the gap without."], "caution": "Some of these results are doubtful; see the notes after them.", "values": {"refractive_index_at_long_wavelengths": 1.68, "electronic_permittivity": 2.83, "refractive_index_at_589_nm": 1.7, "refractive_index_at_589_nm_by_polarisation": {"at 30° from c": 1.69, "at 46° from b": 1.7, "at 37° from a": 1.71}, "birefringence_at_long_wavelengths": 0.018, "birefringence_at_589_nm": 0.02, "abbe_number": 50, "onset_of_direct_absorption_at_1_per_μm_eV": 5.78, "onset_above_band_gap_eV": 0.03, "onset_of_direct_absorption_at_10_per_μm_eV": 6.08, "direct_absorption_at_589_nm_per_μm": 0, "efficiency_of_an_ideal_solar_cell_0.5_μm_thick_by_direct_absorption_percent": 0.0}, "structure": {"cell": {"a": 6.912, "b": 7.548, "c": 7.694, "alpha": 109.59, "beta": 104.15, "gamma": 107.52}, "sites": [["Tl", "2i", 0.1741, 0.2872, 0.2931], ["Si", "2i", 0.2043, 0.8067, 0.2052], ["Si", "2i", 0.3202, 0.8521, 0.6216], ["Si", "2i", 0.3433, 0.5977, 0.8641], ["B", "2i", 0.2248, 0.1978, 0.8275], ["O", "2i", 0.0134, 0.1561, 0.8582], ["O", "2i", 0.2135, 0.6419, 0.0127], ["O", "2i", 0.2025, 0.0006, 0.6829], ["O", "2i", 0.2288, 0.7283, 0.3786], ["O", "2i", 0.2713, 0.3523, 0.7518], ["O", "2i", 0.2604, 0.669, 0.6915], ["O", "2i", 0.3956, 0.2669, 0.0229], ["O", "2i", 0.4134, 0.0289, 0.2921]], "relaxed_in": "r²SCAN", "starting_structure": "a guess, made by putting other elements into another crystal's structure, and relaxing or resizing it with learned potentials"}, "ground_state": {"method": "r²SCAN", "program": "dft", "energy_above_hull_meV_per_atom": 5, "magnetic_order": "none"}, "notes_on_the_results": {"notes": ["Every transition is moved up by 0.87 eV, which makes the least direct gap 5.74 eV, as in HSE06. That is also its band gap.", "The transition across r²SCAN's least direct gap, at the zone-boundary point k = (0.5, −0.5, 0), is forbidden or nearly so: its Kane energy 2|p|²/m is under 0.01 eV. The first transition at that point whose mean Kane energy is 1 eV or more lies 0.71 eV higher.", "Some polarisation reaches 1 per μm at 5.75 eV, and at 6.50 eV all of them do, a spread of 0.75 eV. The first polarisation lies at 39° from a and the last at 12° from b, 78° apart.", "Up to 13 eV, the mean ε₂, smoothed by 0.1 eV, has peaks of 0.99 at 6.4 eV, 3.2 at 8.1 eV and 2.7 at 12.1 eV.", "Spin–orbit coupling, which is left out, narrows the least direct gap by 0.23 eV, and may move the onsets by as much."]}, "run_times": {"this_property": ["HSE06 single point with band energies (26 atoms, 3×3×3 k-mesh, bands at 8 k-points): 35 s on 16 vCPUs (Intel Xeon).", "r²SCAN single point with independent-particle optics (26 atoms, 4×4×4 k-mesh, 150 bands, k·p interpolation between the k-points): 55 s on 16 vCPUs (Intel Xeon).", "r²SCAN single point with independent-particle optics (26 atoms, 4×4×4 k-mesh, 1 k-point for the optics, 48 empty bands): 39 s on 16 vCPUs (Intel Xeon).", "Together these used 34 vCPU-minutes."]}}